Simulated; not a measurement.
{"formula": "HfMnSb2", "space_group": "P-3m1", "property": "dilute substitutional solute", "of": {"solute": "Co"}, "method": {"name": "r²SCAN supercell, relaxed in a fixed cell and corrected for its strain", "program": "dft", "known_error": "In pure non-magnetic metals, plain r²SCAN missed 22 measured heats of solution by 0.13 eV on average and up to 0.5, 32 changes of volume by 0.6 Å³ and up to 3.8, with transition metals' the worst, and 18 bindings with a vacancy by 0.07 eV and up to 0.2, and all three heats at saturation were 0.3 to 0.7 eV too high; no compound was checked; no magnet was checked in this functional."}, "notes": ["One atom of Co took the place of one of Mn or Hf or Sb in a ferromagnetic supercell of 48 atoms that repeats every 10.4 Å, and the atoms were relaxed in the fixed cell. Each of three unlike sites was calculated.", "The values leave out spin–orbit coupling.", "The remaining notes are on the crystal's structure and ground state.", "r²SCAN can give a metal moments that are too large, or that the real one lacks, and can choose the wrong order."], "structure": {"cell": {"a": 4.076, "c": 6.513}, "sites": [["Hf", "1a", 0, 0, 0], ["Mn", "1b", 0, 0, 0.5], ["Sb", "2d", "1/3", "2/3", 0.2636]], "relaxed_in": "r²SCAN", "starting_structure": "a calculated one from the Materials Cloud three-dimensional crystals database, as copied in the data set Massive Atomic Diversity"}, "values": {"replaces": "Mn", "heat_of_solution_from_its_element_eV": 0.52, "chemical_potential_of_the_replaced_atom_for_that_heat_from_its_element_eV": -0.35, "heat_of_solution_at_saturation_eV": 1.3, "change_of_volume_Å3_per_solute_atom": -8.2, "solute_moment_μB": 1.7}, "ground_state": {"method": "r²SCAN", "program": "dft", "energy_above_hull_meV_per_atom": 0, "magnetic_order": "ferromagnetic"}, "notes_on_the_results": {"notes": ["Its heat of solution on Mn is 0.52 eV, counted from ferromagnetic fcc Co (space group Fm-3m, lower in r²SCAN than its usual form). That is for the growth of the host that favours the solute most, with a chemical potential, counted from the element at 0 K, of −0.35 eV for Mn, in equilibrium with solid MnSb from the Materials Project and solid Hf₅Sb₉ from the Materials Project. The heat would be 1.16 eV on Hf and 2.28 eV on Sb, in the growth that favours each. So those differences needn't be site preferences. The Co prefers the site of Mn to that of Hf by 0.64 eV where the host is grown poorest in Mn or Hf, and the site of Mn to that of Hf by 0.75 eV where it is poorest in Sb. At saturation the heat on Mn is 1.30 eV, with chemical potentials, counted from the elements at 0 K, of −0.78 eV for Co and −0.35 eV for Mn, in equilibrium with solid MnSb from the Materials Project, solid Hf₅Sb₉ from the Materials Project and solid HfCoSb from OQMD. That heat depends on how stable solid HfCoSb really is, for which only a predicted structure was used. The higher the heat at saturation, the less dissolves. r²SCAN puts the magnetic metal Co too low in energy beside many of its compounds, so a heat that is counted from it may be some tenths of an eV too high, above all where the solute loses its moment.", "With the Co on Mn, relaxing moves the nearest atoms: 6 Sb by 0.06 Å inwards; 2 Hf by 0.05 Å inwards. The Co stays on the site, and as nearest neighbours has 6 Sb at 2.76 Å and 2 Hf at 3.20 Å. By the cell's stress and the host's bulk modulus, each atom of Co would shrink the crystal by 8.2 Å³, or 35% of a mean atom's volume. The Co has a moment of 1.69 μB, along the host's. It changes the crystal's net moment by −2.33 μB.", "On Hf the Co would change the volume by −10.4 Å³, has a moment of 1.57 μB along the host's, and has 6 Sb at 2.79 Å and 2 Mn at 3.09 Å. On Sb it would change the volume by −11.0 Å³, has a moment of 1.40 μB along the host's, and has 3 Hf at 2.57 Å and 3 Mn at 2.73 Å.", "No site between the atoms was calculated. Each cell was relaxed again after the Co had been pushed 0.3 Å off its place, so that no symmetry could hold it. That gained no more than 0.02 eV. A lower form may still have been missed. Zero-point motion and the entropy of vibrations are left out."]}, "run_times": {"this_property": ["Choice of a supercell: 3 s on 16 vCPUs (Intel Xeon).", "r²SCAN single point, 12 runs (spin-polarised): from 32 s (4 atoms, 1,344 k-points) to 2.8 min (48 atoms, 112 k-points) on 16 vCPUs, summing to 15 min.", "r²SCAN relaxation in a fixed cell, 9 runs (48 atoms, 3×3×3 k-mesh, spin-polarised): from 67 s (4 steps) to 5.5 min (5 steps) on 16 vCPUs (AMD EPYC), summing to 24 min.", "Together these used 10 vCPU-hours.", "Its runs, timed or not, include those on the perfect crystal, but not any shared ones behind its elements' energies and its competing phases."]}}